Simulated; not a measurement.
{"formula": "HgCd2O2Cl2", "space_group": "C2/m", "property": "Bader charges", "method": {"name": "r²SCAN, with Bader's analysis of the density", "program": "our DFT code", "known_error": "In our tests on over 100 crystals, our DFT code's and VASP's mean charges of an element differed by 0.01 e in the median, and by about 0.3 e at most, in perchlorates, where our DFT code's match a calculation with all the electrons."}, "notes": ["A Bader charge is not an oxidation state: in a salt it's usually smaller, and in an alloy it also counts how the atoms share the space.", "Our own script averages the atoms' charges, and gives any maximum of the density on a bond between two like atoms of a non-metal or metalloid to those atoms.", "The values leave out spin–orbit coupling.", "The remaining notes are on the crystal's structure and ground state.", "The gap of an oxide of Zn, Cd, In or tetravalent Sn in r²SCAN is often half the real one."], "structure": {"cell": {"a": 12.796, "b": 3.659, "c": 6.335, "beta": 111.12}, "sites": [["Hg", "2a", 0, 0, 0], ["Cd", "4i", 0.2417, 0, 0.7693], ["O", "4i", 0.1625, 0, 0.036], ["Cl", "4i", 0.3772, 0, 0.5284]], "relaxed_in": "r²SCAN", "starting_structure": "a calculated one from the Alexandria database"}, "values": {"mean_charges_e": {"Hg": 0.93, "Cd": 1.28, "O": -1.1, "Cl": -0.64}, "mean_basin_volumes_Å3": {"Hg": 24.8, "Cd": 15.4, "O": 14.1, "Cl": 27.3}}, "ground_state": {"method": "r²SCAN", "program": "our DFT code", "energy_above_hull_meV_per_atom": 0, "magnetic_order": "none"}, "run_times": {"this_property": ["Our DFT code, r²SCAN single point with Bader charges (7 atoms, 288 k-points): 10 s on 4 vCPUs (AMD EPYC)."]}}